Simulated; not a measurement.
{"formula": "CeB6", "space_group": "Pm-3m", "property": "relaxed structure and ground state", "method": {"name": "r²SCAN0", "program": "dft", "in_general": "The crystal is relaxed with density functional theory in a plane-wave PAW code, using r²SCAN0, a hybrid of r²SCAN with a quarter of exact exchange, with spin. DFT starts from a learned potential's guess (PET-MAD or PET-OMat) where that lies near the starting structure, and from the starting structure too where the guess goes far. A few collinear magnetic orders are tried wherever a moment survives, and the relaxation keeps the starting symmetry unless such an order lowers it. All this is at 0 K, for perfectly ordered crystals, without zero-point energy, spin–orbit coupling, a Hubbard U or long-range dispersion forces. Here r²SCAN relaxes each crystal first and searches its magnetic orders. r²SCAN0 then relaxes it again on a coarser k-mesh, and its energy is corrected to the usual mesh by the change that r²SCAN shows between the two. In HSE06, where we tested it, that leaves an error of about 2 meV per atom in an insulator, and up to 20 in a metal. Where both functionals give a crystal no moments and a gap of over 0.15 eV, and r²SCAN shows that the coarser mesh displaces its structure, that is corrected in the same way.", "caveats": ["Elemental Ce has several states of the f electrons in r²SCAN0, and we haven't checked that the lowest is found. So a formation energy is less sure than usual."]}, "notes": ["Ce's 4f electrons are in the valence. Functionals often place such levels poorly, and we haven't tested r²SCAN0 on them.", "r²SCAN0 began from r²SCAN's result, and ran on a coarser k-mesh. Its energy is corrected to the usual mesh by the change that r²SCAN shows between the two, which in a metal leaves it uncertain by 5 to 20 meV per atom.", "Elemental Ce has several states of the f electrons in r²SCAN0, and we haven't checked that the lowest is found. So a formation energy is less sure than usual."], "structure": {"cell": {"a": 4.125}, "sites": [["Ce", "1a", 0, 0, 0], ["B", "6f", 0.2003, 0.5, 0.5]], "relaxed_in": "r²SCAN0", "starting_structure": "a measured one from the Crystallography Open Database", "before_relaxation": {"space_group": "Pm-3m", "cell": {"a": 4.141}, "sites": [["Ce", "1a", 0, 0, 0], ["B", "6f", 0.2011, 0.5, 0.5]]}}, "values": {"volume_Å3_per_atom": 10.03, "density_g_per_cm3": 4.85, "formation_energy_eV_per_atom": -0.635, "band_gap_eV": 0.0, "magnetic_order": "ferromagnetic", "net_spin_moment_μB_per_formula_unit": 1.02, "largest_atomic_spin_moment_μB": 1.0}, "measured": ["Measured at 298 K: a = 4.141 Å (Tanaka and Ōnuki, Acta Crystallographica B, 2002; COD 2103136). The relaxed volume is 1.1% smaller. In the measured cell, the relaxed fractional coordinates put every atom within 0.01 Å of its measured place."], "notes_on_the_results": {"notes": ["Relaxed CeB₆: space group Pm-3m, 7 atoms in the primitive cell, 10.03 Å³ per atom, 4.85 g/cm³", "Neighbours: Ce has 24 B at 3.03 Å. B has 5 B (1 at 1.65 and 4 at 1.75 Å) and 4 Ce at 3.03 Å.", "Formation energy: −0.635 eV per atom, from distorted fcc Ce (space group I4/mmm, ferromagnetic in the lowest state that our search found in r²SCAN0) and α-rhombohedral B (space group R-3m).", "Magnetism: undecided, since the states that were compared may fill their orbitals differently. The results here are for the one that ends lowest, which is ferromagnetic, with a net moment of 1.02 μB per formula unit (μ₀M = 0.170 T). That doubt is from r²SCAN's search. The moments within atomic spheres, whose radii are about 0.4 of each atom's shortest bond and so grow with it, are Ce 1.00 μB. r²SCAN searched the magnetic orders from five collinear starts, and its best with opposed spins was then relaxed in r²SCAN0 too. In r²SCAN0 that lies 21 meV per Ce above parallel spins, give or take 140 on these k-meshes, which is too little to rank them.", "The d or f electrons can settle in several states. Started with a U on them, they end 204 meV per atom lower than from the usual start, before r²SCAN0 moves any atom, and that state is given. The U itself isn't in the result.", "r²SCAN had relaxed the crystal to 10.04 Å³ per atom.", "Band gap (r²SCAN0): none, so it is a metal."]}, "run_times": {"this_calculation": ["r²SCAN single point, 11 runs: from 3 s (7 atoms, 500 k-points, light settings) to 38 s (7 atoms, 1,152 k-points, spin-polarised) on 4 vCPUs (AMD EPYC), summing to 3.0 min.", "r²SCAN single point, 2 runs (14 atoms, 576 k-points, spin-polarised): 16 to 23 s each on 16 vCPUs (AMD EPYC).", "r²SCAN relaxation (7 atoms, 9×9×9 k-mesh, spin-polarised, 5 steps): 17 s on 4 vCPUs (AMD EPYC).", "r²SCAN relaxation (14 atoms, 300 k-points, spin-polarised, 4 steps): 23 s on 16 vCPUs (AMD EPYC).", "r²SCAN0 single point, 4 runs (spin-polarised): from 35 s (7 atoms, 256 k-points) to 2.7 min (14 atoms, 128 k-points) on 16 vCPUs (AMD EPYC), summing to 8.2 min.", "PBEsol+U single point, 8 runs (spin-polarised): from 2 s to 8 s (both of those: 7 atoms, 32 k-points) on 4 vCPUs (AMD EPYC), summing to 37 s.", "PBEsol+U search for the lowest filling of the orbitals, 2 runs (spin-polarised, light settings): 2 s (7 atoms, 32 k-points) and 8 s (14 atoms, 16 k-points) on 4 vCPUs (AMD EPYC).", "r²SCAN0 relaxation, 2 runs (spin-polarised, 5 steps): 8.4 min (7 atoms, 256 k-points) and 11 min (14 atoms, 128 k-points) on 16 vCPUs (AMD EPYC).", "Together these used 8.0 vCPU-hours."]}}